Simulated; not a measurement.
{"formula": "La6Ag2C", "space_group": "P2_1/c", "property": "Bader charges", "method": {"name": "r²SCAN, with Bader's analysis of the density", "program": "our DFT code", "known_error": "In our tests on over 100 crystals, our DFT code's and VASP's mean charges of an element differed by 0.01 e in the median, and by about 0.3 e at most, in perchlorates, where our DFT code's match a calculation with all the electrons."}, "notes": ["Sites are numbered by element in the order of the structure's list, and are given only where an element's atoms differ by 0.05 e or more.", "A Bader charge is not an oxidation state: in a salt it's usually smaller, and in an alloy it also counts how the atoms share the space.", "Our own script averages the atoms' charges, and gives any maximum of the density on a bond between two like atoms of a non-metal or metalloid to those atoms.", "Electrons between the atoms, as in an electride, count as an atom's unless the density has a maximum there."], "values": {"mean_charges_e": {"La": 0.96, "Ag": -1.81, "C": -2.01}, "charges_of_unlike_sites_e": {"La1": 1.0, "La2": 0.91, "La3": 0.98}, "mean_basin_volumes_Å3": {"La": 30.5, "Ag": 37.0, "C": 17.7}, "electrons_outside_the_atoms_per_formula_unit": 0.16}, "structure": {"cell": {"a": 6.97, "b": 7.528, "c": 12.611, "beta": 123.14}, "sites": [["La", "4e", 0.1235, 0.0204, 0.2367], ["La", "4e", 0.2259, 0.7046, 0.0491], ["La", "4e", 0.3573, 0.1815, 0.0521], ["Ag", "4e", 0.2988, 0.0868, 0.7478], ["C", "2a", 0, 0, 0]], "relaxed_in": "r²SCAN", "starting_structure": "a calculated one from the Alexandria database"}, "ground_state": {"method": "r²SCAN", "program": "our DFT code", "energy_above_hull_meV_per_atom": 12, "magnetic_order": "none"}, "notes_on_the_results": {"notes": ["The density has maxima away from the nuclei, whose 0.16 electrons per formula unit belong to no atom."]}, "run_times": {"this_property": ["Our DFT code, r²SCAN single point with Bader charges (18 atoms, 168 k-points): 50 s on 16 vCPUs (AMD EPYC)."]}}